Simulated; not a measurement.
{"title": "Electromigration: the electrons' wind on Mo as it jumps into a vacancy of Mo5Si3", "method": "Plane-wave PAW DFT, at 570 eV with a Fermi–Dirac smearing of 0.1 eV and no spin–orbit coupling, in a cell of 128 sites at the cold lattice. r²SCAN relaxed this named jump's ends, from shaken starts, and its path, by a nudged elastic band of five images that also tried three routes to the side, and searched its start and top for lower electronic states. Other routes through the crystal weren't searched here. On a spline through that band, and with no further relaxation, 11 images (half of them by symmetry) gave self-consistent Hamiltonians on 4×4×4 k-points, which the program projected on s, p and d orbitals on 2×2×2. The highest energy is that of a parabola through the top three. The wind is from our own script, and not from that program. It sets each Hamiltonian into the infinite crystal, solves for the scattered waves at the Fermi level (broadened by 0.06 eV) to all orders, fills them as a current would with one relaxation time for all, and sums their work on the atom and its yielding neighbours. Between images it interpolates the Hamiltonians by a cubic, and takes more points of that wherever the force peaks. PBEsol, RPBE and LAK take the same path, scaled to each one's own volume of the crystal, and start from the same spin state. This is a jump in the bulk, whereas atoms in a thin line mostly move along its boundaries and faces. LAK's energies aren't given.", "our tests": "From cells of 64 sites to ones of 108 or 125, r²SCAN's K changed by 1 to 11% for the own atoms of Al, Cu and Mo, by 9 µΩ·cm (over half of a value near zero) for Rh's, and by 40% for Ni in NiAl. From about 100 sites to twice as many, it changed by 7% for that jump and by 4% for one of Al in CuAl2. Twice as many images changed it by 2% or less for Mn in Cu and Nb in Al3Nb, by 3 and 12 µΩ·cm (17% and nearly all, of values near zero) for Ir in IrAl and Rh in RhSi, and by 6 to 48% for Co in Cu, Rh, Ir, W and Co2Si, whose electronic state seems to switch on the way. A band of 11 images changed it by at most 5% in five crooked jumps, and twice the broadening raised Mo's by 11%. On unrelaxed jumps in PBEsol, a rough second route through the program's own linear response gave the force at the top within about 15% in Cu and Al and 35% in Mo. The single relaxation time is untested, and matters most where electrons and holes nearly cancel.", "lab check": "This method missed its lab check. Against 14 firmly measured effective charges times resistivities, nearly all in noble or simple metals, the main method had the wrong sign in 1 (sodium, whose cold cell distorted), and erred by a factor of 1.7 on average, with a wrong sign counted as tenfold. Against 14 less certain ones it had the wrong sign in 4, and the factor was 3.3. In transition metals its sign was wrong in 3 of 4. Most measurements include the direct force, and laboratories differ severalfold. We found none for Ru, Mo, Rh, Ir, W or a compound.", "host": {"formula": "Mo5Si3", "structure": "W5Si3 type", "space group": "I4/mcm (140)", "a, b and c in r²SCAN, Å": [9.641, 9.641, 4.896]}, "jump": {"sites": "from the Mo site 16k to another", "length, Å": 2.86, "in units of a, b and c": [0.0, 0.15, -0.5], "its path, in r²SCAN": "With its copies this jump leads only along chains. By itself it then carries matter only that way, so K along the jump needn't be that of the drift."}, "result": {"about": "K is the current's work over the whole jump, divided by the jump's length, the charge e and the current density. It's negative where the atom is pushed along the electrons' flow, towards the anode, and K over the metal's resistivity is the wind's part of this jump's effective charge Z*. The field's direct force isn't in it. An element's measured Z* combines all the jumps that carry it through the crystal, and a solute's also has the flow of vacancies around it.", "the wind's coefficient K, in µΩ·cm, for a current along the jump": {"r²SCAN": -220, "PBEsol": -220, "RPBE": -240, "LAK": -245}, "K with the Fermi level 0.05 eV lower and higher, in r²SCAN": [-238, -205], "direction": "As calculated, with the current along the jump, the wind pushes it along the electrons' flow in each method, and their range is 11% of their mean. K's real sign may be the opposite, since this method often had the wrong sign against the few, uncertain measurements in transition metals.", "K for other currents, over the jump's length in their direction, in r²SCAN": {"along c": -268, "across c": -88}, "the size of its mean force at 10 MA/cm², in r²SCAN, eV/µm": 0.22, "the highest energy over the start, with no current, eV": {"r²SCAN": 2.92, "PBEsol": 2.86, "RPBE": 2.69}, "rates": {"about": "The common logarithm of (kT/h) exp(−E/kT), per second, for this jump once the vacancy is there, with the highest energy as E. The prefactor is assumed, so it may be a power of ten or two off. In our tests, larger cells changed such barriers by up to 7%, or by up to about 2.5 powers of ten at 105 °C.", "105 °C": {"r²SCAN": -26.0, "PBEsol": -25.2, "RPBE": -23.0}, "400 °C": {"r²SCAN": -8.7, "PBEsol": -8.3, "RPBE": -7.0}}}, "along the path, in r²SCAN": {"the atom's progress along the jump at each image, Å": [-0.05, 0.19, 0.46, 0.78, 1.1, 1.43, 1.76, 2.09, 2.4, 2.67, 2.91], "energy at each image, eV": [0.0, 0.32, 1.03, 1.86, 2.62, 2.92, 2.62, 1.86, 1.03, 0.32, 0.0], "K in each stretch between images, µΩ·cm": [-32, -141, -181, -401, -247, -247, -401, -181, -141, -32], "its nearest atoms in r²SCAN, Å": {"at the start": ["1 Si at 2.52", "3 Si at 2.56", "1 Mo at 2.71", "1 Si at 2.74", "1 Si at 2.78", "1 Mo at 2.84", "1 Mo at 3.01"], "at the top": ["2 Si at 2.41", "1 Si at 2.48", "1 Mo at 2.52"]}, "the whole defect's resistivity, µΩ·cm per at.%": {"by our script, with Ziman's formula, along the jump": {"at the start": 50.9, "at the middle image": 81.9}, "at the start, as a mean over directions": {"by that formula": 50.7, "by the program's own solver, in r²SCAN": 50.4}}}, "series": ["The electrons' wind on the host atoms in conductors for wiring"], "structures, in r²SCAN": {"crystal": {"primitive vectors, Å": [[0.0, 0.0, -4.8957], [4.8207, -4.8207, -2.4479], [-4.8207, -4.8207, 2.4479]], "atoms, Å": ["Si 1.6124 -6.4331 -4.8957", "Si -1.6124 -6.4331 -2.4479", "Si 1.6124 -3.2083 -2.4479", "Si -1.6124 -3.2083 0", "Si 0 0 -3.6718", "Si 0 0 -1.2239", "Mo -2.6623 -5.5612 0", "Mo 2.6623 -4.0802 -4.8957", "Mo 0.7405 -7.483 -2.4479", "Mo -0.7405 -2.1584 -2.4479", "Mo 0.7405 -2.1584 -4.8957", "Mo 2.6623 -5.5612 -2.4479", "Mo -2.6623 -4.0802 -2.4479", "Mo -0.7405 -7.483 0", "Mo 0 -4.8207 -3.6718", "Mo 0 -4.8207 -1.2239"], "supercell, in primitive vectors": [[-1, 0, -2], [-1, 2, 0], [1, 1, -1]]}, "the jump's two sites, Å": [[-2.6623, -5.5612, 0.0], [-2.6623, -4.0802, -2.4479]], "the atom and its nearest at the start, from its first site": ["Mo -0.001 -0.006 0.053", "Si -0.544 -2.469 -0.006", "Si -2.059 0.772 -1.246", "Si 1.038 2.334 -0.043", "Si -2.158 0.736 1.219", "Mo 1.924 -1.918 -0.002", "Si 1.047 -0.868 2.436", "Si 0.981 -0.721 -2.449", "Mo 0 1.496 2.462", "Mo 2.667 0.748 1.229", "Mo 2.664 0.773 -1.225", "Mo -1.412 -1.422 2.461", "Mo -1.396 -1.401 -2.448", "Mo -2.888 -1.404 -0.011", "Mo -1.432 2.892 0.01", "Mo 0.502 -3.34 2.45", "Mo 0.515 -3.307 -2.447", "Si -2.158 0.741 3.67", "Si -2.058 0.772 -3.651", "Si 4.266 -0.865 -0.011"], "the atom and its nearest at the top, from its first site": ["Mo 0.277 0.74 -1.223", "Si 1.112 -1.008 -2.651", "Si 1.113 2.489 0.203", "Si -2.204 0.74 -1.224", "Mo 2.799 0.74 -1.224", "Mo -1.413 -1.408 -2.437", "Mo -1.413 2.889 -0.012", "Mo 1.899 -1.821 -0.041", "Mo 1.898 3.302 -2.407", "Si -2.074 0.699 1.19", "Si -2.074 0.781 -3.638", "Mo 2.626 0.773 -3.653", "Mo 2.627 0.709 1.207", "Si -0.534 -2.35 -0.004", "Si -0.534 3.832 -2.444", "Mo -0.025 1.457 2.479", "Mo -0.025 0.023 -4.927", "Mo -2.905 -1.417 -0.002", "Mo -2.905 2.897 -2.445", "Si 1.028 -0.861 2.427", "Si 1.027 2.342 -4.876"]}, "run_times": ["r²SCAN relaxation of the perfect crystal (16 atoms): 90 s on 8 vCPUs (Intel Xeon).", "r²SCAN relaxations and nudged elastic band in the DFT code (127 atoms): 5,343 s on 16 vCPUs (AMD EPYC).", "r²SCAN single points along a jump, with their models in local orbitals, in the DFT code (127 atoms): 3,879 s on 32 vCPUs (Intel Xeon).", "PBEsol stresses of the perfect crystal, for its volume, in the DFT code (16 atoms): 232 s on 8 vCPUs (Intel Xeon).", "PBEsol single points along a jump, with their models in local orbitals, in the DFT code (127 atoms): 2,988 s on 32 vCPUs (AMD EPYC).", "RPBE stresses of the perfect crystal, for its volume, in the DFT code (16 atoms): 235 s on 8 vCPUs (Intel Xeon).", "RPBE single points along a jump, with their models in local orbitals, in the DFT code (127 atoms): 3,575 s on 32 vCPUs (Intel Xeon).", "LAK stresses of the perfect crystal, for its volume, in the DFT code (16 atoms): 221 s on 8 vCPUs (AMD EPYC).", "LAK single points along a jump, with their models in local orbitals, in the DFT code (127 atoms): 2,729 s on 32 vCPUs (Intel Xeon).", "r²SCAN residual resistivity in the DFT code (127 atoms): 953 s on 16 vCPUs (Intel Xeon)."]}